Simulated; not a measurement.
{"formula": "Cu2ZnGeTe3S", "space_group": "Cm", "property": "electric field gradients and quadrupole couplings", "method": {"name": "r²SCAN+rVV10", "program": "dft", "known_error": "In our tests on 74 crystals, 83 quadrupole couplings of various elements lay typically 10% from the measured ones, and within 25% four times in five, though small ones can be far off."}, "notes": ["The gradients are for atoms at rest. Vzz is the tensor's principal value of largest size. A coupling is the size of eQVzz/h, for the isotope's tabulated quadrupole moment Q (Stone, IAEA, INDC(NDS)-0833, 2021). A site's number counts its element's sites in the structure's order.", "Spin–orbit coupling is left out, which can move the gradients at and beside Te. In our tests it moved some heavy elements' by next to nothing, and Bi's in Bi₂Se₃ by over half.", "The remaining notes are on the crystal's structure and ground state.", "r²SCAN+rVV10 puts Cu's and Ag's filled d levels too high, so such a compound's gap is typically 0.6 to 1.1 eV too narrow, and can close."], "values": {"sites": {"Cu": {"Vzz_1e21_V_per_m2": -1.95, "asymmetry": 0.35, "Vzz_axis": "at 21° to its shortest bond (to S)", "isotope": "63Cu", "quadrupole_coupling_size_MHz": 10.4, "highest_NQR_line_MHz": 5.28}, "Zn": {"Vzz_1e21_V_per_m2": 1.61, "asymmetry": 0.48, "isotope": "67Zn", "quadrupole_coupling_size_MHz": 4.74, "highest_NQR_line_MHz": 1.37}, "Ge": {"Vzz_1e21_V_per_m2": 2.38, "asymmetry": 0.67, "isotope": "73Ge", "quadrupole_coupling_size_MHz": 11.3, "highest_NQR_line_MHz": 1.81}, "Te1": {"Vzz_1e21_V_per_m2": 44.4, "asymmetry": 0.23}, "Te2": {"Vzz_1e21_V_per_m2": 46.0, "asymmetry": 0.5}, "S": {"Vzz_1e21_V_per_m2": 10.9, "asymmetry": 0.33, "isotope": "33S", "quadrupole_coupling_size_MHz": 18.4, "highest_NQR_line_MHz": 9.35}}}, "structure": {"cell": {"a": 8.185, "b": 8.263, "c": 7.051, "beta": 124.96}, "sites": [["Cu", "4b", 0, 0.2235, 0], ["Zn", "2a", 0.4655, 0, 0.4591], ["Ge", "2a", 0.0059, 0, 0.4673], ["Te", "2a", 0.613, 0, 0.2034], ["Te", "4b", 0.1221, 0.2503, 0.7407], ["S", "2a", 0.112, 0, 0.2246]], "relaxed_in": "r²SCAN+rVV10", "starting_structure": "a calculated one from the Open Quantum Materials Database"}, "ground_state": {"method": "r²SCAN+rVV10", "program": "dft", "energy_above_hull_meV_per_atom": 61, "magnetic_order": "none"}, "notes_on_the_results": {"notes": ["By Löwdin's projections, Cu's d orbitals hold 9.81 electrons, and dxy + dx²−y² − (dxz + dyz)/2 − dz² is +0.01, with z along the axis of Vzz. These counts move charge from anions to cations, so they compare only between sites with like neighbours, and to about 0.03 electron. A positive imbalance makes Vzz more positive, but uneven p orbitals, which aren't counted, often outweigh it.", "At Zn, Ge, Te1, Te2 and S, a coarser mesh of k-points may change the gradient by up to a quarter, or by 0.04 × 10²¹ V/m² where it is small."]}, "run_times": {"this_property": ["r²SCAN+rVV10 single point with electric field gradients, 2 runs (8 atoms): 24 s (972 k-points) and 62 s (2,025 k-points) on 16 vCPUs.", "r²SCAN+rVV10 single point (8 atoms, 432 k-points): 25 s on 16 vCPUs (AMD EPYC).", "Together these used 30 vCPU-minutes."]}}